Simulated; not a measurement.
{"formula": "Na3Np2HfS6", "space_group": "C2/m", "property": "magnetic ground state among collinear orders", "method": {"name": "r²SCAN", "program": "dft", "known_error": "On compounds of Ce, Yb and the actinides in our tests, it told rightly whether a magnet has a net moment or is an antiferromagnet in 29 of 41, and gave moments to 30 of 43 that have no magnetic order."}, "notes": ["The moments are spins alone, and a site's is that within a sphere whose radius is about 0.4 of its atom's shortest bond.", "The values with spin–orbit coupling rest on a further run, with no atom moved and the spins started along c. All the others leave it out. A small change in an actinide's spin doesn't show that the coupling matters little.", "A partly filled 5f shell has several states in r²SCAN, and a calculation can end in one that is up to 0.1 eV per atom above the lowest, with another gap and another ranking of the magnetic orders. In our tests, r²SCAN's volumes for metals with moments on uranium, plutonium or americium ran from 6% too small to 15% too large.", "The moments on neptunium are the spins alone, without the orbital moment, which opposes the spin and is usually as large or larger. The real moments on neptunium, and their order, may be quite different, and in many such metals they vanish.", "The fillings of the 5f orbitals in these states weren't compared, so some of the difference between them may not be a coupling of the spins.", "r²SCAN can give a metal moments that are too large, or that the real one lacks, and can choose the wrong order."], "caution": "Some of these results are doubtful; see the notes after them.", "structure": {"cell": {"a": 6.802, "b": 11.825, "c": 7.029, "beta": 109.03}, "sites": [["Na", "2a", 0, 0, 0], ["Na", "4g", 0, 0.332, 0], ["Np", "4h", 0, 0.167, 0.5], ["Hf", "2d", 0, 0.5, 0.5], ["S", "4i", 0.2654, 0, 0.7273], ["S", "8j", 0.232, 0.345, 0.7302]], "relaxed_in": "r²SCAN", "starting_structure": "a calculated one from the Alexandria database"}, "values": {"magnetic_order": "antiferromagnetic", "kind_of_order_is_decided_in_this_method": true, "net_moment_μB_per_formula_unit": 0.0, "site_moments_μB": {"Np": [3.6, -3.6]}, "with_spin_orbit": {"sizes_of_spin_moments_μB": {"Np": 3.44}}, "without_it_on_the_same_k_points": {"sizes_of_spin_moments_μB": {"Np": 3.6}}, "list_of_orders": [{"order": "the ground state's order (spins opposed in all of the Np–Np pairs at 3.91 Å, none at 3.96 Å and all at 7.03 Å)", "energy_meV_per_magnetic_atom": -159}, {"order": "spins opposed in all of the Np–Np pairs at 3.91 Å, none at 3.96 Å and none at 7.03 Å", "energy_meV_per_magnetic_atom": -149}, {"order": "spins opposed in none of the Np–Np pairs at 3.91 Å, half at 3.96 Å and 1/4 at 7.03 Å", "energy_meV_per_magnetic_atom": -145}, {"order": "spins opposed in none of the Np–Np pairs at 3.91 Å, half at 3.96 Å and 3/4 at 7.03 Å", "energy_meV_per_magnetic_atom": -144}, {"order": "parallel spins", "energy_meV_per_magnetic_atom": 0}]}, "ground_state": {"method": "r²SCAN", "program": "dft", "energy_above_hull_meV_per_atom": 37}, "notes_on_the_results": {"notes": ["By their coarse meshes of k-points, the list's energies can be several meV off.", "Spins are parallel out to 3.93 Å, and opposed in all of the Np–Np pairs at 3.95 Å.", "This is the lowest state found from 13 collinear starts. The list's distances and energies, per Np, are from rougher runs with fewer k-points, on the structure relaxed from parallel spins. With the two compared states relaxed and with the full k-points, this state lies 161 meV per Np below parallel spins. The list leaves out further states, from −130 up.", "The ground state's Fermi level lies about 0.4 eV above a gap of about 0.7 eV, with 2 electrons between them for every 24 atoms. DFT can miss strong correlation in the 5f bands of neptunium, so the real states at the Fermi level may be quite different.", "Spin–orbit coupling takes the ground state's density of states at the Fermi level from 0.31 to 0.42 per eV per atom."]}}